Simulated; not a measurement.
{"formula": "Mg2CdS3", "space_group": "Fdd2", "property": "core-level binding energy in X-ray photoemission", "of": {"line": "Cd 3d5/2"}, "method": {"name": "HSE06 without the valence electrons' spin–orbit coupling, with a core electron taken out of one atom in a supercell of 72 atoms, and the valence electrons relaxed (ΔSCF)", "program": "dft", "known_error": "In our tests without moments, this calculation in HSE06 put 15 measured lines of elements past Ti too low by 0.4 to 2.8 eV, so only differences between one element's crystals should be set against measurements."}, "notes": ["The hole leaves the supercell charged. The DFT code adds 0.41 eV for its periodic images, with the electrons' permittivity of 4.2 to 4.3 that it gives in r²SCAN.", "Counted from the valence band's top, an energy tells as much of that top as of the atom's charge, and a spectrum that is counted from the Fermi level would lie higher.", "The energies are the calculation's own, with no measured line to set their scale. In the supercell, the DFT code's search for a lower state of the electrons was off. Satellites, vibrations and surfaces are left out.", "The remaining notes are on the crystal's structure and ground state.", "The gap in r²SCAN is typically 20 to 30% too narrow, by our tests."], "structure": {"cell": {"a": 8.102, "b": 24.308, "c": 11.464}, "sites": [["Mg", "8a", 0, 0, 0], ["Mg", "8a", 0, 0, 0.4994], ["Mg", "16b", 0.0008, 0.166, 0.4989], ["Cd", "16b", 0.0007, 0.3319, 0.4992], ["S", "16b", 0.0003, 0.2464, 0.3703], ["S", "16b", 0.0077, 0.0814, 0.8751], ["S", "16b", 0.0073, 0.4171, 0.8775]], "relaxed_in": "r²SCAN", "starting_structure": "a calculated one from the Alexandria database"}, "values": {"binding_energy_from_the_valence_band_top_eV": 401.06, "counted_from": "the valence band's top"}, "ground_state": {"method": "r²SCAN", "program": "dft", "energy_above_hull_meV_per_atom": 21, "magnetic_order": "none"}, "notes_on_the_results": {"notes": ["The same calculation in plain r²SCAN gives 403.74 eV. Part of that difference is the core's own, and alike in all of the element's crystals."]}, "run_times": {"this_property": ["HSE06 single point (24 atoms, 9 k-points): 28 s on 16 vCPUs (AMD EPYC).", "r²SCAN DFPT permittivity and Born charges with their ground state (24 atoms, 25 k-points, further k-points of its own for the field's response): 65 s on 16 vCPUs (AMD EPYC).", "pydefect, image-charge correction: 2 s on 4 vCPUs (AMD EPYC).", "HSE06 ΔSCF core-level binding energy from a ground state and a spin-polarised core-hole run (72 atoms, 3 k-points): 64 min on 32 vCPUs (AMD EPYC).", "r²SCAN single point (24 atoms, 9 k-points): 13 s on 4 vCPUs (AMD EPYC).", "r²SCAN ΔSCF core-level binding energy from a ground state and a spin-polarised core-hole run (72 atoms, 3 k-points): 1.8 min on 16 vCPUs (AMD EPYC).", "Together these used 35 vCPU-hours."]}}